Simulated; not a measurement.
{"formula": "GdP7", "space_group": "P2_1/c", "property": "Mössbauer parameters", "of": {"nucleus": "155Gd"}, "method": {"name": "r²SCAN", "program": "dft", "known_error": "In our tests its isomer shifts missed 17 measured ones by 0.02 mm/s on average, of a range of 0.7."}, "notes": ["The parameters are for atoms at rest. Velocities are for the γ ray of 86.5 keV. The coupling is eQVzz, for the ground level's tabulated quadrupole moment Q of +1270 mb (Stone, IAEA, INDC(NDS)-0833, 2021).", "The isomer shift is against a source in SmPd₃, from the density at the nucleus by a straight line that is fitted to the measured shifts of 17 sites. Thirteen of those sites are in closely related silicides, and none is in an oxide. In our tests on three metals, Vzz was 0.4 to 1.6 times the measured one.", "Spin–orbit coupling is left out, which can move the gradients at and beside Gd. In our tests it moved some heavy elements' by next to nothing, and Bi's in Bi₂Se₃ by over half.", "The gradients are those of the magnetic state, whose order, uneven filling of the orbitals or slight distortion can give a site a gradient or an asymmetry that the structure's symmetry forbids.", "Where the asymmetry is near 1, the signs and Vzz's axis say little.", "The remaining notes are on the crystal's structure and ground state.", "r²SCAN can choose the wrong magnetic order, or give one to a crystal that really has none."], "caution": "The crystal's structure or ground state is in some doubt; see the notes after the results.", "values": {"sites": {"Gd": {"isomer_shift_mm_per_s": 0.65, "quadrupole_coupling_mm_per_s": 3.53, "Vzz_1e21_V_per_m2": 8.01, "asymmetry": 0.85, "Vzz_axis": "at 78° to its shortest bond (to P)"}}}, "structure": {"cell": {"a": 6.832, "b": 11.576, "c": 10.103, "beta": 128.95}, "sites": [["Gd", "4e", 0.1114, 0.1521, 0.2162], ["P", "4e", 0.1647, 0.0128, 0.5056], ["P", "4e", 0.2564, 0.5971, 0.6724], ["P", "4e", 0.284, 0.7201, 0.2502], ["P", "4e", 0.3042, 0.6622, 0.0493], ["P", "4e", 0.3078, 0.0325, 0.909], ["P", "4e", 0.3079, 0.1906, 0.0279], ["P", "4e", 0.3613, 0.1151, 0.7379]], "relaxed_in": "r²SCAN", "starting_structure": "a guess, made by putting other elements into another crystal's structure, and relaxing or resizing it with learned potentials"}, "ground_state": {"method": "r²SCAN", "program": "dft", "energy_above_hull_meV_per_atom": 33, "magnetic_order": "antiferromagnetic", "kind_of_order_is_decided_in_this_method": false}, "notes_on_the_results": {"notes": ["No hyperfine field is given, since in our tests at Eu and Gd its contact part was 3 to 8 times the whole measured field.", "The remaining notes are on the crystal's structure and ground state.", "The magnetic order is undecided, since the lowest states are too close to rank with confidence.", "At its size, the gap in r²SCAN is typically 20 to 40% too narrow, by our tests, and can be under half the real one."]}, "run_times": {"this_property": ["r²SCAN single point with electric field gradients (32 atoms, 72 k-points, spin-polarised): 95 s on 16 vCPUs (Intel Xeon)."]}}